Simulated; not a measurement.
{"formula": "Sr2Pd8P", "space_group": "Amm2", "property": "electric field gradients and quadrupole couplings", "method": {"name": "r²SCAN", "program": "dft", "known_error": "In our tests on 74 crystals, 83 quadrupole couplings of various elements lay typically 10% from the measured ones, and within 25% four times in five, though small ones can be far off."}, "notes": ["The gradients are for atoms at rest. Vzz is the tensor's principal value of largest size. A coupling is the size of eQVzz/h, for the isotope's tabulated quadrupole moment Q (Stone, IAEA, INDC(NDS)-0833, 2021). A site's number counts its element's sites in the structure's order."], "caution": "Some of these results are doubtful; see the notes after them.", "structure": {"cell": {"a": 4.335, "b": 17.748, "c": 5.322}, "sites": [["Sr", "4d", 0, 0.1207, 0], ["Pd", "2a", 0, 0, 0.4881], ["Pd", "2b", 0.5, 0, 0.8652], ["Pd", "4d", 0, 0.2051, 0.4985], ["Pd", "4e", 0.5, 0.1115, 0.4988], ["Pd", "4e", 0.5, 0.2505, 0.2499], ["P", "2b", 0.5, 0, 0.2939]], "relaxed_in": "r²SCAN", "starting_structure": "a guess, made by putting other elements into another crystal's structure, and relaxing or resizing it with learned potentials"}, "values": {"sites": {"Sr": {"Vzz_1e21_V_per_m2": 2.17, "asymmetry": 0.63, "Vzz_axis": "along a", "isotope": "87Sr", "quadrupole_coupling_size_MHz": 16.0, "highest_NQR_line_MHz": 2.58}, "Pd1": {"Vzz_1e21_V_per_m2": null}, "Pd2": {"Vzz_1e21_V_per_m2": null}, "Pd3": {"Vzz_1e21_V_per_m2": null}, "Pd4": {"Vzz_1e21_V_per_m2": null}, "Pd5": {"Vzz_1e21_V_per_m2": null}, "P": {"Vzz_1e21_V_per_m2": -2.48, "asymmetry": 1.0}}}, "ground_state": {"method": "r²SCAN", "program": "dft", "energy_above_hull_meV_per_atom": 0, "magnetic_order": "none"}, "notes_on_the_results": {"notes": ["In 10²¹ V/m², Vzz comes out as +6.68 (asymmetry 0.41) at Pd1, −9.13 (asymmetry 0.55) at Pd2, −4.78 (asymmetry 0.68) at Pd3, +6.51 (asymmetry 0.57) at Pd4 and −3.93 (asymmetry 0.73) at Pd5. That isn't given as a value, since it's what is left of large parts that cancel, on which our codes have disagreed.", "At P, a coarser mesh of k-points may change the gradient by up to a quarter, or by 0.04 × 10²¹ V/m² where it is small.", "Where the asymmetry is near 1, Vzz's sign and axis say little."]}, "run_times": {"this_property": ["r²SCAN single point with electric field gradients (11 atoms, 960 k-points): 38 s on 16 vCPUs (AMD EPYC).", "r²SCAN single point with electric field gradients (11 atoms, 448 k-points): 66 s on 4 vCPUs (AMD EPYC).", "Together these used 15 vCPU-minutes."]}}